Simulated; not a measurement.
{"formula": "RbGaAl2Cl8", "space_group": "R-3", "property": "effective masses", "method": {"name": "r²SCAN+rVV10 without spin–orbit coupling or phonons, as the bare bands' conductivity masses, averaged over each edge's carriers at 300 K", "program": "The DFT code and BoltzTraP2 26.3.1", "known_error": "We have no test on bands as narrow as its holes', whose masses depend strongly on the functional, and whose real carriers often hop as small polarons, while in our tests the electrons' masses of 12 semiconductors were 8% off HSE06's."}, "notes": ["A carrier's mass is the harmonic mean over directions.", "The distance to the next band is the least at one k-point, among the states within 0.1 eV of the edge.", "Values are capped at 50 mₑ. A heavier mass is only rough, and the interpolation's noise can make it far too light.", "Coordinates of k are in the reciprocal axes of the conventional cell.", "The remaining notes are on the crystal's structure and ground state.", "The gap of a halide in r²SCAN+rVV10 is typically 25 to 35% too narrow, by our tests."], "values": {"electron_mass_mₑ": 0.76, "electron_masses_by_direction_mₑ": {"in the ab plane": 0.66, "along c": 1.1}, "electron_density_of_states_mass_mₑ": 0.73, "effective_density_of_conduction_states_at_300_K_per_cm3": 1.6e+19, "conduction_bottom_at": "zone-boundary point k = (0, 0, 1.5)", "distance_to_the_next_conduction_band_eV": 0.42, "hole_mass_mₑ": 6.6, "hole_masses_by_direction_mₑ": {"in the ab plane": 4.6, "along c": "over 50"}, "hole_density_of_states_mass_mₑ": 14, "effective_density_of_valence_states_at_300_K_per_cm3": 1.3e+21, "valence_top_at": "near k = (0.1, 0.14, 0.17)", "distance_to_the_next_valence_band_eV": 0.89}, "structure": {"cell": {"a": 6.526, "c": 27.157}, "sites": [["Rb", "3a", 0, 0, 0], ["Ga", "3b", 0, 0, 0.5], ["Al", "6c", 0, 0, 0.2555], ["Cl", "6c", 0, 0, 0.3343], ["Cl", "18f", 0.0009, 0.3824, 0.437]], "relaxed_in": "r²SCAN+rVV10", "starting_structure": "a calculated one from the Alexandria database"}, "ground_state": {"method": "r²SCAN+rVV10", "program": "dft", "energy_above_hull_meV_per_atom": 24, "magnetic_order": "none"}, "notes_on_the_results": {"notes": ["Holes, whose edge lies at a point near k = (0.1, 0.14, 0.17): 4.60 mₑ in the ab plane and 51 along c, with a harmonic mean of 6.60. Their density-of-states mass, with all bands and valleys, is 13.7 mₑ. At the edge's own wavevector, the next band lies 1.03 eV lower. Among the states within 0.1 eV of the edge, that vertical distance falls to about 0.89 eV."]}, "run_times": {"this_property": ["r²SCAN+rVV10 single point with band energies, 5 runs (12 atoms, 32 k-points): from 6 s (bands at 35 k-points) to 13 s (bands at 320 k-points) on 16 vCPUs, summing to 46 s.", "r²SCAN+rVV10 single point with band energies (12 atoms, 32 k-points, bands at 1 k-point): 5 s on 4 vCPUs (Intel Xeon).", "BoltzTraP2, band interpolation and Boltzmann transport (12 atoms, 3 bands, 329 irreducible k-points): 3 s on 4 vCPUs (Intel Xeon).", "Together these used 13 vCPU-minutes."]}}